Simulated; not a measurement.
{"formula": "C6H11N3", "space_group": "C2/c", "property": "point defect", "of": {"defect": "S on N's site", "site_is_one_of": [["N", "8f", 0.0951, 0.067, 0.0851], ["N", "8f", 0.1529, 0.3031, 0.002], ["N", "8f", 0.2185, 0.0318, 0.0621]]}, "method": {"name": "r²SCAN+rVV10 supercell at one k-point, searched from several starting structures in PBEsol, corrected for its size, and set against HSE06's band edges", "program": "VASP 6.6.1, with our DFT code for the band edges and the permittivity, and pydefect 0.10.1 for the correction"}, "notes": ["Charges from +1 to −1 were calculated, in a supercell of 160 atoms whose images lie 10.0 Å apart. There, at one mean-value k-point, away from Γ, VASP relaxed 14 defect structures with PBEsol, and then, with r²SCAN+rVV10, the best at each charge that the defect held. A relaxation stops, often at its first step in the second functional, once it is predicted to gain under 4 meV more in the first or 8 meV in the second, and that gain is counted. One that runs out of steps may have up to 50 meV left. The size correction (after Kumagai and Oba) uses a static permittivity of 2.9 to 3.5 by axis.", "Only the nearest neighbours are listed, so longer bonds may be left out.", "The remaining notes are on the crystal's structure and ground state.", "In a crystal of molecules, the gap in r²SCAN+rVV10 was typically 35 to 45% narrower than by G₀W₀ in our tests."], "caution": "Some of these results are doubtful; see the notes after them.", "structure": {"cell": {"a": 18.629, "b": 7.373, "c": 9.602, "beta": 101.21}, "sites": [["C", "8f", 0.049, 0.2235, 0.0972], ["C", "8f", 0.0766, 0.3555, -0.0039], ["C", "8f", 0.1001, 0.0807, 0.6864], ["C", "8f", 0.1586, 0.1373, 0.0509], ["C", "8f", 0.1558, 0.2173, 0.6544], ["C", "8f", 0.2286, 0.1232, 0.6586], ["H", "8f", 0.0089, 0.1883, 0.4318], ["H", "8f", 0.0447, 0.3409, 0.8872], ["H", "8f", 0.0459, 0.1421, 0.6764], ["H", "8f", 0.0605, 0.2759, 0.207], ["H", "8f", 0.072, 0.4965, 0.0274], ["H", "8f", 0.1162, 0.0299, 0.7958], ["H", "8f", 0.137, 0.2745, 0.5484], ["H", "8f", 0.1619, 0.3268, 0.7321], ["H", "8f", 0.2321, 0.2841, 0.3751], ["H", "8f", 0.2481, 0.4186, 0.2321], ["H", "8f", 0.2653, 0.0922, 0.0396], ["N", "8f", 0.0951, 0.067, 0.0851], ["N", "8f", 0.1529, 0.3031, 0.002], ["N", "8f", 0.2185, 0.0318, 0.0621]], "relaxed_in": "r²SCAN+rVV10", "starting_structure": "a measured one from the Crystallography Open Database"}, "values": {"stable_charges": null, "transition_levels": null, "formation_energy_with_fermi_level_at_valence_band_top_eV": null, "formation_energy_with_fermi_level_in_mid_gap_eV": null}, "ground_state": {"method": "r²SCAN+rVV10", "program": "our DFT code", "energy_above_hull_meV_per_atom": 141, "magnetic_order": "none"}, "notes_on_the_results": {"notes": ["The band edges are HSE06's, by our DFT code, 5.4 eV apart. Aligned by the mean electrostatic potential, HSE06's valence-band top lies 0.54 eV below r²SCAN+rVV10's, and its conduction-band bottom 0.44 eV above r²SCAN+rVV10's, whose gap is 4.39 eV with the supercell's settings. Unless it is said below, a deep level stays put while those edges move, so its depth changes by that edge's shift.", "The defect's levels aren't settled, since at a charge of −1 the whole cell rearranged. Started from the same rearrangement, the perfect supercell gains nothing that matters in PBEsol, so the rearrangement is the defect's own, and reaches too far for this cell.", "The study goes on without counting those runs of the defect, so none of the numbers below is settled. As the Fermi level rises through the gap, the defect's charge goes from +1 to 0, then −1. (+1/0) lies 2.37 eV above the valence-band top and 3.00 eV below the conduction-band bottom. (0/−1) lies 3.73 eV above the valence-band top and 1.64 eV below the conduction-band bottom. A missing state could only deepen the donor level.", "At a charge of +1, it has 3 C at 1.80 to 2.03 Å, where N had 3 C at 1.39 to 1.46 Å, and lies 1.3 Å off the site, and 3 H atoms have moved 1.3 to 1.7 Å off their sites. At a charge of 0, with one unpaired electron and 59% of the atoms' spin on one C, it has 2 C at 1.82 Å, where N had 3 C at 1.39 to 1.46 Å (of which 1 C is now 2.55 Å away), and lies 1.5 Å off the site, and 4 H atoms have moved 1.2 to 1.5 Å off their sites. At a charge of −1, it has 2 C at 1.82 Å, where N had 3 C at 1.39 to 1.46 Å (of which 1 C is now 2.74 Å away), and lies 1.6 Å off the site, and one H atom has moved 1.2 Å off its site.", "Formation energy, not settled: 2.77 eV with the Fermi level in mid-gap (0.40 eV at the valence-band top and 1.13 eV at the conduction-band bottom), with chemical potentials, counted from the elements at 0 K, of −0.58 eV for S and −0.49 eV for N, in equilibrium with elemental C, solid CH₄ from the Materials Project, solid NH₃ from the Materials Project and solid (NH₄)₂S from OQMD. By these energies the crystal can't form from H₂ and N₂ at 1000 K and 1 bar (−0.71 eV for H and −1.03 eV for N), so, of the growths that its competing phases allow, the one that needs the least of those gases is taken, whether or not it is the best. These energies put the crystal 141 meV per atom above its competing phases of other formulas, so it is taken as level with them, which narrows the chemical potentials' range or fixes them.", "At a charge of +1 the defect can capture an electron from the conduction-band bottom, which frees 3.00 eV. Its luminescence isn't settled, since its levels aren't, so these numbers are only for information. The atoms then move, by 4.7 amu^½ Å in mass-weighted distance, and give 1.33 eV to phonons, so the emission peaks at 1.67 eV. Of that relaxation, 0.14 eV is the correction for the cell's size, mostly for the ions' polarisation beyond it. The motion and its forces are only those within the cell. By the forces that set off that motion, the phonons' mean energy is 74 meV, and so the Huang–Rhys factor is 18. That makes the band 0.74 eV wide at half its height in the cold, and 0.78 eV at 300 K. The two states' parabolas cross 0.52 eV up, which is the classical barrier to capture without light. Any error in HSE06's gap passes into these energies.", "At a charge of 0 and −1 at least one starting structure didn't settle, or rearranged the whole cell, and is left out. It didn't settle on every site, so a lower one may have been missed.", "These further numbers aren't settled. Another state at a charge of −1 isn't counted, since the whole cell rearranged. If it is counted, then by r²SCAN+rVV10's own states, at +1, 0 and −1, (0/−1) lies 2.25 eV below the conduction-band bottom.", "The remaining notes are on the crystal's structure and ground state.", "Its volume ends 6% smaller than in the measured structure from which it began. The calculation leaves out thermal and zero-point expansion."], "on_the_method": {"known_error": "Twenty donors' levels were 0.15 eV from measured ones on average, but the seven deeper than 0.1 eV were 0.4 off and the worst 1.4; formation energies were 0.5 eV off for Schottky and Frenkel pairs, nearly all in halides, and a like calculation of neutral oxygen vacancies was 0.8 eV off."}}, "run_times": {"this_property": ["Our DFT code, r²SCAN single point, 2 runs (80 atoms): 8 s (15 k-points) and 40 s (72 k-points) on 16 vCPUs (Intel Xeon).", "Our DFT code, r²SCAN single point with band energies, 3 runs (80 atoms): from 11 s (15 k-points, bands at 16 k-points) to 25 s (15 k-points, bands at 51 k-points) on 16 vCPUs, summing to 54 s.", "Our DFT code, HSE06 single point with band energies (80 atoms, 9 k-points, bands at 2 k-points): 4.7 min on 16 vCPUs (Intel Xeon).", "Our DFT code, r²SCAN DFPT Γ-point phonons, permittivity and Born charges with their ground state (80 atoms, 15 k-points, further k-points of its own for the field's response): 3.6 min on 16 vCPUs (Intel Xeon).", "pydefect, finite-size charge corrections, 16 runs: 2 to 3 s each on 4 vCPUs, summing to 34 s.", "Its runs, timed or not, include those on the perfect crystal, and any on an element, but not those behind its hull of competing phases."]}}